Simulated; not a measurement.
{"title": "H* + H* → H₂(g), at neighbouring atoms of two dimers in one row (Si–H and Si–H) on Si₀.₅Ge₀.₅(001)-2×1, strained to the lattice of Si (−2.0%)", "sort": "recombinative desorption", "process": "epitaxy on Si₀.₅Ge₀.₅ from the vapour, or its doping, pretreatment or contamination", "equation": "H* + H* → H₂(g)", "surface": "Si₀.₅Ge₀.₅(001)-2×1, strained to the lattice of Si (−2.0%): rows of dimers, eight to a cell. It is clean but for the reacting site. The site is neighbouring atoms of two dimers in one row (Si and Si), which each bear H. In the equation, * marks a group on the surface.", "series": [{"series": "recombinative desorption, as the crystal changes (reaction: H* + H* → H₂(g); face: (001)-2×1; cover of the other sites: none; strain: that of growth on Si; at neighbouring atoms of two dimers in one row (Si–H and Si–H))", "what_changes": "the crystal", "here": "Si₀.₅Ge₀.₅"}, {"series": "recombinative desorption, as the site changes (reaction: H* + H* → H₂(g); crystal: Si₀.₅Ge₀.₅; face: (001)-2×1; cover of the other sites: none; strain: that of growth on Si)", "what_changes": "the site", "here": "at neighbouring atoms of two dimers in one row (Si–H and Si–H)"}, {"series": "recombinative desorption, as the reaction changes (crystal: Si₀.₅Ge₀.₅; face: (001)-2×1; cover of the other sites: none; site: neighbouring atoms of two dimers in one row; strain: that of growth on Si)", "what_changes": "the reaction", "here": "H* + H* → H₂(g), at neighbouring atoms of two dimers in one row (Si–H and Si–H)"}, {"series": "recombinative desorption, as the cover of the other sites changes (reaction: H* + H* → H₂(g); crystal: Si₀.₅Ge₀.₅; face: (001)-2×1; strain: that of growth on Si; at neighbouring atoms of two dimers in one row (Si–H and Si–H))", "what_changes": "the cover of the other sites", "here": "none"}, {"series": "recombinative desorption, as the site's atoms change (reaction: H* + H* → H₂(g); crystal: Si₀.₅Ge₀.₅; face: (001)-2×1; cover of the other sites: none; site: neighbouring atoms of two dimers in one row; strain: that of growth on Si)", "what_changes": "the site's atoms", "here": "at neighbouring atoms of two dimers in one row (Si–H and Si–H)"}, {"series": "recombinative desorption, as the strain changes (reaction: H* + H* → H₂(g); crystal: Si₀.₅Ge₀.₅; face: (001)-2×1; cover of the other sites: none; at neighbouring atoms of two dimers in one row (Si–H and Si–H))", "what_changes": "the strain", "here": "that of growth on Si"}], "method": {"slab": "The slab has 7 atomic layers, and was built, before its strain, at the weighted mean of the r²SCAN+rVV10 lattice constants of Si and Ge. Its atoms are in one fixed random arrangement, apart from the site's, and other arrangements would give other values. Its lowest two layers are held, as is the underside's ending of H. The top's reconstruction and cover were chosen, and weren't tested against others. For this record DFT relaxed all but the 64 held atoms of the slab's 146 (Ge₅₆Si₅₆H₃₄), in a periodic cell of 15.37 by 15.37 Å at 90° (2.36 nm²) that is 25 Å high.", "dft": "Plane-wave PAW DFT in our DFT code, with a cutoff of 510 eV (around which the plane waves fade out), the single k-point (0.25, 0.25), Gaussian smearing of 0.02 eV and a dipole correction. Each gas is one molecule in a box, at the same cutoff. Structures were converged on r²SCAN+rVV10's own forces, to 0.03 eV/Å unless a doubt says otherwise, by our optimiser, in which a learned potential only chooses the next point. Each energy is then a single point with a search for lower electronic states, magnetic ones included. The values in HSE06-D3(BJ), rev-vdW-DF2 and RPBE are such single points on r²SCAN+rVV10's structures, and not those methods' own minima or saddles. RPBE has no dispersion term, so can put a state that dispersion binds, as it does a large adsorbed molecule, far too high.", "search": "Paths were searched with the potential PET-MAD (PET-MAD-S 1.6, learned from r²SCAN without spin), with D3(BJ) added. From 1 choice of reacting atoms it relaxed 95 poses with the bonds half made, tried to climb from 1 of them to saddles, and drove the bonds from 10 other starts, and found 11 paths, repeats included. One of the lowest paths was then tried in DFT. Each saddle has a negative curvature in DFT, and was followed down on both sides. A lower path, or another reaction altogether, may exist.", "zero_point_terms": "They are harmonic, from the vibrations of 9 atoms at and around the reacting bonds, with all the others held. Each is for r²SCAN+rVV10's own states, and needn't suit a method whose value is between others."}, "known_errors": ["This sort of step missed our check against measurements. Against 6 measured barriers to the desorption of H₂ from Si, Ge and diamond, and of HCl and HBr from Ge, with zero-point terms added and the lowest of our mechanisms for each, r²SCAN+rVV10 was off by 0.33 eV on average (15% of their mean size), and too high in 4. On the same structures the error was 0.34 eV (15%) in HSE06-D3(BJ), 0.43 eV (19%) in rev-vdW-DF2, 0.49 eV (21%) in RPBE. Of 8 differences over 0.3 eV between those cases, r²SCAN+rVV10 had the right sign in 8, and was off by 0.63 eV (39%) on average. Most of the references rest on desorption peaks with an assumed prefactor, and are uncertain by about 15%. The largest misses, on diamond, are each for one mechanism. ", "In 94 random steps of this kind, a second search with two to four times the tries found a path more than 0.1 eV lower, or one with no barrier, in 6, where barriers averaged 1.0 eV. Six slower ones hadn't ended, and neither search can find a mechanism that wasn't among its routes.", "On our structures, mostly of non-metals, VASP's single points repeated 133 of r²SCAN+rVV10's barriers to 0.008 eV on average (1% of their mean size), and 159 reaction energies to 0.012 eV (1%). A finer k-mesh moved such values by under 0.01 eV on average (under 1%), and by 0.17 eV at most.", "Energies are electronic ones, extrapolated to no smearing, with no zero-point, thermal or entropy terms and no spin–orbit coupling. They hold for this slab and coverage, and the slab's size wasn't varied for this case."], "doubts": ["Some of these results are doubtful; see the notes after them."], "reacting_bonds": {"site_and_mechanism": "the two groups join and leave", "bonds_to_form": ["H145–H146"], "bonds_to_break": ["Si11–H145", "Si15–H146"]}, "outcome": "One saddle was found on the path.", "values": [{"quantity": "barrier", "definition": "The energy of the saddle less that of the surface before the step. The path itself starts 0.50 eV above the latter, and no barrier between those two was calculated.", "eV": {"r²SCAN+rVV10": 2.67, "HSE06-D3(BJ)": 2.77, "rev-vdW-DF2": 2.16, "RPBE": 2.16}, "agreement": "The slab's 3 methods with dispersion span 0.61 eV, or 23% of r²SCAN+rVV10's value.", "zero_point_term_to_add_eV": {"r²SCAN+rVV10": -0.13}}, {"quantity": "reverse barrier", "definition": "The energy of the saddle less that of the path's end.", "eV": {"r²SCAN+rVV10": 0.82, "HSE06-D3(BJ)": 0.98, "rev-vdW-DF2": 0.64, "RPBE": 0.71}, "agreement": "The slab's 3 methods with dispersion span 0.34 eV, or 41% of r²SCAN+rVV10's value.", "zero_point_term_to_add_eV": {"r²SCAN+rVV10": -0.02}}, {"quantity": "reaction energy", "definition": "The energy of the products apart less that of the surface before the step. It's negative where the step releases energy. The surface after is the lowest of 3 relaxed forms.", "eV": {"r²SCAN+rVV10": 1.77, "HSE06-D3(BJ)": 1.7, "rev-vdW-DF2": 1.49, "RPBE": 1.31}, "agreement": "The slab's 3 methods with dispersion agree on the sign, and span 0.28 eV, or 16% of r²SCAN+rVV10's value. RPBE, without dispersion, has the same sign as r²SCAN+rVV10.", "zero_point_term_to_add_eV": {"r²SCAN+rVV10": -0.16}}, {"quantity": "reaction energy before anything leaves", "definition": "The energy of the path's end less that of the surface before the step.", "eV": null, "withheld_because": ["At the path's end three neighbouring dimers tilt alike, unlike those of the surface after the step."]}, {"quantity": "desorption energy of what leaves", "definition": "The energy of the products apart less that of the path's end. It includes the surface's relaxation afterwards, and no barrier to it was searched for.", "eV": null, "withheld_because": ["At the path's end three neighbouring dimers tilt alike, unlike those of the surface after the step."]}], "rate_constants": {"about": "log₁₀ of rates in s⁻¹ over one saddle at one site, by harmonic transition-state theory. Each takes its method's energies, and r²SCAN+rVV10's quantum vibrations of the atoms that the zero-point terms cover, with those under 50 cm⁻¹ raised to that. The spread is that of the methods with dispersion. It isn't the whole error, since tunnelling, other paths, anharmonic motion and the other atoms' entropy are left out. None is given where a barrier is too low for the theory, or from a molecule that the method binds by under 3kT. They haven't been checked against measurements, and aren't rates of growth or etching.", "tables": [{"of": "From the surface before the step over the saddle.", "rates": [{"celsius": 400, "log10_per_second": {"r²SCAN+rVV10": -5.2, "HSE06-D3(BJ)": -6.0, "rev-vdW-DF2": -1.4, "RPBE": -1.4}, "spread_in_decades": 4.6}, {"celsius": 600, "log10_per_second": {"r²SCAN+rVV10": -0.7, "HSE06-D3(BJ)": -1.3, "rev-vdW-DF2": 2.2, "RPBE": 2.2}, "spread_in_decades": 3.5}, {"celsius": 800, "log10_per_second": {"r²SCAN+rVV10": 2.1, "HSE06-D3(BJ)": 1.6, "rev-vdW-DF2": 4.5, "RPBE": 4.5}, "spread_in_decades": 2.9}, {"celsius": 1000, "log10_per_second": {"r²SCAN+rVV10": 4.0, "HSE06-D3(BJ)": 3.6, "rev-vdW-DF2": 6.1, "RPBE": 6.1}, "spread_in_decades": 2.5}]}]}, "notes": ["Some of this surface's bare mixed dimers have Si up, as a row's tilts were started alternating. ", "HSE06-D3(BJ)'s values are less sure, since the program warned of the surface before the step, the saddle, the path's end and the surface after the step (dispersion reference change, gap may close)."], "states": {"about": "All of these are r²SCAN+rVV10's, unless a key names another method. An atom's number is its place in the cell, and a bonded neighbour is any atom within about 1.3 times the sum of the covalent radii, which at a saddle can be a mere contact. Energies count from the surface before the step, with any arriving gas far away. An imaginary wavenumber is from DFT's curvature along a direction that the optimiser's model gave, so its size is a lower limit. Stiff vibrations are the harmonic ones above 1300 cm⁻¹, of the atoms around the reacting bonds alone. Bader's charges are left out where their basins were doubtful, and on a slab with covalent bonds between like atoms, where their signs can mislead. Löwdin's are on another scale, and are too positive by the electrons that their orbitals miss, as their mean shows. A slab's gap and edges are those of the whole thin slab at its k-points, surface states and underside included, so they aren't the material's own. Those points omit Γ, so they can overstate even the slab's gap, and serve only to compare states. Where a molecule has no bound empty level, its LUMO is a state of its box. The dipole is the whole cell's, and is positive where its positive end is on top.", "in_order": [{"state": "the surface before the step", "is": "a minimum", "energy_eV": 0.0, "lengths_Å": {"H145–H146": 3.73, "Si11–H145": 1.49, "Si15–H146": 1.5}, "stiff_vibrations_per_cm": [2143, 2174], "bonded_neighbours_Å": {"Si11": "H145 1.49, Si27 2.34, Ge23 2.37, Ge12 2.43", "Si15": "H146 1.50, Si27 2.34, Si31 2.34, Ge16 2.52", "H145": "Si11 1.49", "H146": "Si15 1.50"}, "loewdin_charges_e": {"Si11": 0.21, "Si15": 0.14, "H145": -0.03, "H146": -0.05, "mean of all atoms": 0.03}, "gap_eV": {"r²SCAN+rVV10": 0.77, "HSE06-D3(BJ)": 1.14}, "band_edges_from_the_vacuum_eV": {"r²SCAN+rVV10": {"highest_filled": -5.21, "lowest_empty": -4.44}, "HSE06-D3(BJ)": {"highest_filled": -5.35, "lowest_empty": -4.21}}, "dipole_e_Å": -0.18}, {"state": "the path's start", "is": "a minimum", "energy_eV": 0.5, "lengths_Å": {"H145–H146": 3.66, "Si11–H145": 1.49, "Si15–H146": 1.5}}, {"state": "the saddle", "is": "a saddle", "energy_eV": 2.67, "lengths_Å": {"H145–H146": 0.85, "Si11–H145": 2.08, "Si15–H146": 2.05}, "angles_deg": {"Si11–H145–H146": 130, "Si15–H146–H145": 131}, "imaginary_wavenumber_per_cm": 607, "stiff_vibrations_per_cm": [2354], "bonded_neighbours_Å": {"Si11": "Si27 2.33, Ge23 2.41, Ge12 2.45", "Si15": "Si27 2.32, Si31 2.34, Ge16 2.51", "H145": "H146 0.85", "H146": "H145 0.85"}, "loewdin_charges_e": {"Si11": 0.14, "Si15": 0.09, "H145": 0.01, "H146": 0.02, "mean of all atoms": 0.03}, "gap_eV": {"r²SCAN+rVV10": 0.28, "HSE06-D3(BJ)": 0.47}, "dipole_e_Å": -0.25}, {"state": "the path's end", "is": "a minimum", "energy_eV": 1.84, "lengths_Å": {"H145–H146": 0.75, "Si11–H145": 4.94, "Si15–H146": 3.03}, "stiff_vibrations_per_cm": [4358], "bonded_neighbours_Å": {"Si11": "Si27 2.33, Ge23 2.36, Ge12 2.38", "Si15": "Si31 2.32, Si27 2.32, Ge16 2.42", "H145": "H146 0.75", "H146": "H145 0.75"}, "loewdin_charges_e": {"Si11": 0.28, "Si15": 0.27, "H145": 0.04, "H146": 0.04, "mean of all atoms": 0.04}, "gap_eV": {"r²SCAN+rVV10": 0.71, "HSE06-D3(BJ)": 1.08}, "dipole_e_Å": -0.21}, {"state": "the surface after the step", "is": "a minimum", "bonded_neighbours_Å": {"Si11": "Si27 2.33, Ge23 2.35, Ge12 2.44", "Si15": "Si31 2.38, Si27 2.39, Ge16 2.40"}, "loewdin_charges_e": {"Si11": 0.27, "Si15": -0.11, "mean of all atoms": 0.04}, "gap_eV": {"r²SCAN+rVV10": 0.79, "HSE06-D3(BJ)": 1.17}, "band_edges_from_the_vacuum_eV": {"r²SCAN+rVV10": {"highest_filled": -5.27, "lowest_empty": -4.49}, "HSE06-D3(BJ)": {"highest_filled": -5.41, "lowest_empty": -4.24}}, "dipole_e_Å": -0.23}, {"state": "the leaving gas", "is": "a molecule of H₂", "lengths_Å": {"H145–H146": 0.74}, "stiff_vibrations_per_cm": [4430], "bonded_neighbours_Å": {"H145": "H146 0.74", "H146": "H145 0.74"}, "loewdin_charges_e": {"H145": 0.04, "H146": 0.04, "mean of all atoms": 0.04}, "homo_lumo_gap_eV": {"r²SCAN+rVV10": 10.91, "HSE06-D3(BJ)": 11.49}}]}, "structures": {"about": "Positions in Å of the reacting groups and the atoms that hold them, with the vacuum along +z. The slab is periodic in its plane, so two bonded atoms may be printed a cell apart. The minima and saddles are r²SCAN+rVV10's.", "the path's start": "Si11 8.55 7.80 15.40; Ge12 11.00 7.87 15.88; Si15 8.49 11.52 15.33; Ge16 10.95 11.47 15.81; Ge23 7.81 5.88 14.14; Si27 7.89 9.63 14.05; Si31 7.88 13.42 14.08; H145 7.75 7.84 16.66; H146 7.73 11.49 16.62", "the saddle": "Si11 8.68 7.89 15.22; Ge12 11.07 7.88 15.79; Si15 8.55 11.42 15.22; Ge16 10.99 11.52 15.79; Ge23 7.82 5.90 14.18; Si27 7.82 9.63 13.93; Si31 7.86 13.38 14.13; H145 8.10 9.22 16.70; H146 8.06 10.08 16.69", "the path's end": "Si11 8.90 7.77 14.89; Ge12 11.14 7.76 15.72; Si15 8.82 11.57 14.83; Ge16 11.09 11.53 15.69; Ge23 7.77 5.82 14.19; Si27 7.83 9.64 14.02; Si31 7.86 13.53 14.06; H145 7.22 11.66 17.43; H146 7.27 12.39 17.31"}, "notes_on_the_results": {"doubts": ["The path's start lies 0.50 eV above the surface before the step. No path up to it was converged, so a higher saddle may lie there.", "The products apart lie below the path's end, so the surface or the molecule has rearranged, and the desorption energy is no plain binding energy."]}, "run_times": ["relaxations with the learned potential PET-MAD and D3(BJ) (146 atoms): 47 s on 8 vCPUs (Intel Xeon).", "r²SCAN+rVV10 relaxation in our DFT code, with the learned potential PET-MAD choosing the steps, 9 runs (144 to 148 atoms): 57 to 923 s each on 16 vCPUs (AMD EPYC, Intel Xeon).", "r²SCAN+rVV10 single point in our DFT code, with a search for lower electronic states, 12 runs (144 to 146 atoms): 162 to 540 s each on 16 vCPUs (AMD EPYC).", "search for the step's paths with the learned potential PET-MAD and D3(BJ) (146 atoms): 768 s on 16 vCPUs (AMD EPYC).", "r²SCAN+rVV10 search for saddles and their ends in our DFT code, with the learned potential PET-MAD choosing the steps (146 atoms): 3,318 s on 16 vCPUs (AMD EPYC).", "r²SCAN+rVV10 relaxation of a molecule in our DFT code, with the learned potential PET-MAD choosing the steps (2 atoms): 17 s on 8 vCPUs (AMD EPYC).", "r²SCAN+rVV10 single point of a molecule in our DFT code, with a search for lower electronic states (2 atoms): 18 s on 8 vCPUs (AMD EPYC).", "rev-vdW-DF2 single point of a molecule in our DFT code, with a search for lower electronic states (2 atoms): 11 s on 8 vCPUs (AMD EPYC).", "RPBE single point of a molecule in our DFT code, with a search for lower electronic states (2 atoms): 7 s on 8 vCPUs (AMD EPYC).", "HSE06-D3(BJ) single point of a molecule in our DFT code, with a search for lower electronic states (2 atoms): 11 s on 8 vCPUs (AMD EPYC).", "rev-vdW-DF2 single point in our DFT code, with a search for lower electronic states (146 atoms): 89 s on 16 vCPUs (AMD EPYC).", "RPBE single point in our DFT code, with a search for lower electronic states (146 atoms): 110 s on 16 vCPUs (AMD EPYC).", "HSE06-D3(BJ) single point in our DFT code, with a search for lower electronic states (146 atoms): 33 s on one H200.", "rev-vdW-DF2 single points on 3 structures in our DFT code, with a search for lower electronic states (146 atoms): 391 s on 16 vCPUs (AMD EPYC).", "RPBE single points on 3 structures in our DFT code, with a search for lower electronic states (146 atoms): 301 s on 16 vCPUs (AMD EPYC).", "HSE06-D3(BJ) single points on 3 structures in our DFT code, with a search for lower electronic states (146 atoms): 123 s on one H200.", "r²SCAN+rVV10 force constants by finite differences in our DFT code, 4 runs (144 to 146 atoms): 608 to 3,557 s each on 16 vCPUs (AMD EPYC).", "r²SCAN+rVV10 force constants by finite differences in our DFT code (2 atoms): 24 s on 8 vCPUs (AMD EPYC)."]}